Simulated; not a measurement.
{"formula": "ZrW2O8", "space_group": "P-3m1", "property": "band gap under pressure", "method": {"name": "r²SCAN+rVV10, from cells of slightly less and more volume with the shape and atoms relaxed, at 0 K", "program": "dft", "known_error": "In our tests of r²SCAN on nine mostly stiff crystals without moments, the gap's dE/d ln V was on average 1.0 eV from the measured one and its dE/dP 7 meV per GPa, though a soft crystal's error per GPa can be many times that."}, "notes": ["The slopes leave out spin–orbit coupling, which can change them.", "The remaining notes are on the crystal's structure and ground state.", "In a wide-gap oxide of Ti, V, Nb, Ta, Mo or W, the gap in r²SCAN+rVV10 is typically 0 to 15% below the measured edge of absorption, by our tests."], "caution": "Some of these results are doubtful; see the notes after them.", "values": {"gap_slope_with_pressure_meV_per_GPa": null, "gap_slope_with_log_volume_eV": null, "least_direct_gap_slope_with_log_volume_eV": null, "hydrostatic_bulk_modulus_GPa": null}, "structure": {"cell": {"a": 5.955, "c": 5.417}, "sites": [["Zr", "1a", 0, 0, 0], ["W", "2d", "1/3", "2/3", 0.3132], ["O", "2d", "1/3", "2/3", 0.631], ["O", "6i", 0.1675, 0.8325, 0.2133]], "relaxed_in": "r²SCAN+rVV10", "starting_structure": "a calculated one from the Alexandria database"}, "ground_state": {"method": "r²SCAN+rVV10", "program": "dft", "energy_above_hull_meV_per_atom": 82, "band_gap_eV": 4.01, "band_gap_with_spin_orbit_eV": 3.92, "magnetic_order": "none"}, "notes_on_the_results": {"notes": ["Under pressure the stress doesn't follow the strain smoothly, as happens near a transition, so the numbers that follow may be far off, and don't count as results. With 2% less and more volume (steps of 0.02 in ln V), and the shape and atoms relaxed, the pressure changes by +0.02 and −0.06 GPa, which is a bulk modulus of 2.0 GPa. Each 1% of volume changes a by −0.16% and c by 1.32%. The r²SCAN+rVV10 gap changes by −5 meV when squeezed and by +6 meV when stretched, so dE/d ln V is 0.29 eV and dE/dP is −145.0 meV per GPa. The least direct gap changes by −9 meV when squeezed and by +7 meV when stretched, so its dE/d ln V is 0.38 eV and its dE/dP is −194.7 meV per GPa.", "In this method a strain lowers the structure's energy, so it is mechanically unstable, and these results are for it with its symmetry kept.", "The remaining notes are on the crystal's structure and ground state.", "The crystal's relaxation moved far from the starting structure.", "Another structure of this formula, one built by analogy with a form of ZrMo₂O₈, in space group C2/m, lies 20 meV per atom below the crystal."]}, "run_times": {"this_property": ["r²SCAN+rVV10 relaxation in a fixed cell, 5 runs (11 atoms, 336 k-points): from 7 s (1 step) to 12 s (4 steps) on 16 vCPUs (AMD EPYC), summing to 49 s.", "r²SCAN+rVV10 single point with band energies, 3 runs (11 atoms, bands at 52 k-points): from 10 s (80 k-points) to 10 s (4×4×4 k-mesh) on 4 vCPUs (AMD EPYC), summing to 30 s.", "Together these used 15 vCPU-minutes."]}}